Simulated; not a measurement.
{"material": "amorphous As₁₄Ge₁₁Se₄₈Te₂₇", "family": "selector and phase-change alloys", "design": {"base": "Se", "second": "Ge", "second_percent": 11, "third": "As", "third_percent": 14, "fourth": "Te", "fourth_percent": 27}, "nominal_atomic_percent": {"As": 14.0, "Ge": 11.0, "Se": 48.0, "Te": 27.0}, "method": "One cell of this glass, which learned potentials quenched from the melt and DFT then relaxed. One cell's values scatter about the glass's. The melts were cooled under a load, which was chosen to bring six trial glasses near their measured densities. So fast a quench leaves more disorder than a real glass has, and the composition may really crystallise or unmix. VASP then calculated the cells in r²SCAN+rVV10 at one k-point, without spin. A cell counts as relaxed if no force is over 0.15 eV/Å. A learned potential proposes how the ions follow a strain or a field, and directions in which it slides are pinned. That can leave one cell's modulus a fifth too high. The moduli are Voigt's averages, an upper bound. Neighbours are counted within 0.4 Å of the sum of their covalent radii but not across four-membered rings, and their means are over the atoms. The mean bond length averages each kind of bond's median. The formation energy is from the elements' crystals and molecules, whose runs had their own cutoff and k-meshes, with no correction. The electrons' responses are plain r²SCAN's. The spectrum is of independent electrons on a finer mesh, with the empty bands raised by HSE06's shift. Tauc's line is fitted where α is 100,000 to 400,000 per cm. The index is at 1550 nm, from that spectrum alone. The index leaves out the defects' absorption, below the Tauc gap or under 0.25 eV in r²SCAN. A nearly gapless cell's index can be a fifth from the others'.", "check_against_measurements": {"summary": "Against measurements on chalcogenide films and glasses, this method's mean error, and its root-mean-square error in a change, were: density 3% low and 4% (32 cases, and 1 with no value); Young's modulus 14% low and 20% (32 cases); index 7% high and 11% (18 cases); dielectric constant κ 4% high and 24% (8 cases, and 2 with no value); Tauc gap 22% low and 29% (27 cases). Over amorphous materials of all sorts, they were 1% high and 2% for 50 bond lengths, and 1% high and 13% for 53 coordination numbers. Between like materials the Tauc gap did no better than predicting no change. There were too few cases to judge dielectric constant κ. No formation energy or thermal conductivity was compared.", "properties": {"density": {"bar": "met", "least_change_taken_as_resolved": "10%"}, "Young's modulus": {"bar": "missed, with an error in a change of 20%, against a bar of 13% and 44% for predicting no change", "least_change_taken_as_resolved": "22%"}, "refractive index": {"bar": "missed, with an error in a change of 11%, against a bar of 3.5% and 22% for predicting no change", "least_change_taken_as_resolved": "13%"}, "mean bond length": {"bar": "missed, with an error in a change of 2.7% among films, against a bar of 2% and 22% for predicting no change", "least_change_taken_as_resolved": "4%"}, "mean coordination number": {"bar": "missed, with an error in a change of 13% (15% among films), against a bar of 10% and 69% for predicting no change", "least_change_taken_as_resolved": "17%"}}, "failed": {"Tauc gap, between like materials": "an error in a change of 29%, against a bar of 9% and 24% for predicting no change"}}, "atoms_in_the_cell": {"As": 14, "Ge": 11, "Se": 48, "Te": 27}, "density_g_per_cm3": 4.622, "youngs_modulus_gpa": 13.15, "mean_coordination": 2.4, "mean_bond_length_angstrom": 2.493, "formation_energy_ev_per_atom": -0.037, "bulk_modulus_gpa": 12.512, "shear_modulus_gpa": 4.963, "failures": [], "structure_from_the_learned_potential": {"cubic_cell_side_angstrom": 14.737, "positions_angstrom": {"As": [[8.243, 13.072, 6.284], [1.172, 0.711, 8.742], [6.809, 9.688, 13.243], [9.189, 11.827, 0.308], [0.353, 2.684, 5.841], [13.732, 1.156, 14.253], [2.508, 4.051, 1.807], [9.123, 11.909, 10.861], [13.94, 11.139, 2.736], [13.573, 13.728, 11.201], [11.414, 1.999, 11.857], [10.235, 11.531, 2.581], [11.839, 5.457, 2.762], [6.177, 12.022, 8.964]], "Ge": [[6.344, 4.767, 4.483], [5.716, 5.805, 8.003], [6.908, 4.73, 11.27], [3.084, 9.05, 2.933], [2.483, 12.013, 2.909], [8.339, 1.508, 5.764], [2.773, 12.354, 10.153], [0.226, 10.189, 11.561], [3.418, 6.631, 5.491], [0.439, 6.59, 3.017], [3.481, 1.341, 0.675]], "Se": [[0.361, 8.95, 13.609], [3.996, 10.745, 1.6], [13.113, 9.802, 7.131], [12.22, 3.036, 13.973], [13.306, 1.163, 6.251], [2.208, 1.405, 6.679], [13.415, 7.359, 13.39], [3.218, 13.928, 14.629], [9.737, 2.809, 7.199], [13.033, 5.615, 8.067], [4.901, 4.617, 12.617], [10.527, 3.964, 10.759], [2.013, 7.505, 1.506], [1.638, 12.004, 12.204], [8.604, 8.114, 12.853], [1.085, 6.964, 5.299], [13.75, 12.78, 4.502], [6.77, 0.162, 6.922], [10.276, 5.568, 4.563], [7.07, 2.915, 9.73], [8.054, 13.896, 0.833], [2.744, 1.866, 2.86], [7.227, 10.573, 0.715], [0.666, 12.584, 1.477], [12.179, 11.585, 1.183], [13.035, 7.619, 2.888], [1.745, 10.306, 4.422], [5.563, 8.042, 14.467], [9.553, 14.458, 4.765], [3.994, 4.392, 5.012], [3.436, 13.727, 4.226], [4.822, 8.091, 4.232], [1.814, 11.526, 8.16], [12.956, 11.258, 10.879], [5.818, 1.897, 0.739], [10.441, 12.36, 8.941], [3.195, 14.67, 9.838], [8.958, 4.45, 12.479], [3.84, 7.245, 7.736], [0.173, 4.334, 2.374], [7.298, 2.648, 3.95], [7.3, 6.028, 6.253], [12.498, 13.988, 13.377], [4.657, 10.97, 10.481], [9.78, 9.173, 2.938], [2.236, 3.058, 14.33], [7.846, 10.361, 9.536], [13.446, 2.032, 10.665]], "Te": [[6.845, 11.671, 4.503], [9.583, 1.062, 0.106], [11.623, 3.218, 5.543], [5.762, 13.777, 3.148], [11.746, 7.474, 10.468], [10.631, 9.558, 12.04], [9.986, 7.238, 8.346], [10.788, 1.956, 2.452], [11.877, 11.519, 5.66], [9.401, 9.209, 5.43], [11.723, 14.58, 9.477], [13.28, 0.786, 2.122], [6.472, 6.202, 2.291], [1.553, 6.188, 10.749], [0.481, 4.331, 7.976], [8.289, 4.636, 0.937], [10.427, 6.326, 0.699], [14.612, 13.222, 8.098], [7.195, 13.975, 10.463], [14.242, 5.092, 12.278], [5.288, 13.664, 12.726], [11.874, 7.627, 6.245], [1.099, 8.692, 9.588], [6.957, 6.964, 9.977], [4.973, 3.322, 8.353], [3.922, 6.98, 12.697], [6.137, 1.573, 12.994]]}}, "structure_relaxed_by_dft": {"cubic_cell_side_angstrom": 14.832, "positions_angstrom": {"As": [[8.062, 13.187, 6.441], [1.696, 0.503, 8.954], [7.072, 9.708, 13.296], [9.097, 11.942, 0.246], [0.57, 2.656, 6.342], [13.95, 1.495, 14.513], [2.663, 4.122, 2.042], [9.182, 12.081, 11.16], [13.804, 11.096, 2.546], [13.665, 14.456, 11.114], [11.639, 2.236, 12.12], [10.346, 11.825, 2.407], [11.938, 5.37, 2.601], [6.3, 11.777, 9.121]], "Ge": [[6.3, 4.809, 4.424], [5.944, 5.859, 7.972], [7.212, 4.687, 11.313], [3.022, 9.077, 2.931], [2.342, 12.021, 2.897], [8.124, 1.559, 5.877], [2.884, 12.011, 10.057], [0.099, 10.376, 11.596], [3.433, 6.716, 5.587], [0.48, 6.569, 3.062], [3.503, 1.408, 0.756]], "Se": [[0.189, 9.069, 13.606], [3.975, 10.813, 1.654], [13.048, 10.111, 7.366], [12.361, 3.311, 14.248], [13.744, 1.223, 7.206], [2.558, 1.533, 6.929], [13.422, 7.438, 13.025], [2.886, 14.161, 14.753], [9.549, 2.932, 7.252], [13.037, 5.437, 8.189], [5.27, 4.663, 12.734], [10.86, 4.121, 10.856], [2.019, 7.475, 1.493], [1.652, 12.145, 12.079], [8.751, 8.051, 12.944], [1.078, 7.072, 5.35], [13.653, 12.756, 4.337], [6.559, 0.182, 7.022], [10.498, 5.477, 4.563], [7.311, 2.848, 9.798], [7.851, 13.937, 0.75], [2.895, 1.895, 3.003], [7.366, 10.406, 0.774], [0.517, 12.564, 1.45], [12.16, 11.683, 0.868], [13.137, 7.496, 2.772], [1.542, 10.268, 4.341], [5.287, 8.348, 14.279], [9.369, 14.596, 4.931], [4.0, 4.448, 5.141], [3.28, 13.73, 4.252], [4.769, 8.17, 4.265], [1.592, 11.111, 8.278], [12.928, 11.42, 11.034], [5.863, 1.757, 0.625], [10.374, 12.735, 9.187], [3.74, 14.089, 9.271], [9.236, 4.534, 12.568], [3.948, 7.211, 7.855], [0.321, 4.26, 2.686], [7.22, 2.663, 3.956], [7.323, 6.211, 6.059], [12.912, 14.38, 13.431], [4.731, 10.595, 10.503], [10.114, 9.441, 2.779], [2.441, 3.281, 14.584], [8.184, 10.369, 9.806], [13.764, 2.103, 10.962]], "Te": [[6.755, 11.762, 4.617], [9.473, 0.903, 14.798], [11.362, 3.221, 5.525], [5.614, 13.792, 3.214], [11.802, 7.609, 10.297], [10.901, 9.679, 11.967], [9.968, 7.256, 8.246], [10.659, 1.783, 2.304], [12.007, 12.047, 6.135], [9.593, 9.2, 5.227], [11.447, 0.125, 9.725], [13.16, 0.669, 2.09], [6.34, 6.106, 2.152], [1.626, 5.674, 10.709], [0.606, 4.955, 8.102], [8.281, 4.632, 0.876], [10.34, 6.442, 0.782], [0.037, 13.689, 7.754], [6.998, 13.733, 10.751], [14.606, 5.145, 12.645], [4.921, 13.5, 13.03], [11.929, 7.979, 6.231], [1.138, 8.916, 9.657], [7.233, 6.942, 10.0], [5.266, 3.359, 8.358], [4.235, 6.962, 12.45], [5.761, 1.301, 12.964]]}}, "run_times": ["melt and quench on a learned NEP in LAMMPS, and an anneal on PET-MAD-S 1.6, 6 runs (100 atoms): 974 to 1,105 s each on 4 vCPUs (AMD EPYC).", "r²SCAN+rVV10 relaxation in VASP, 6 runs (100 atoms): 629 to 2,132 s each on 16 vCPUs (AMD EPYC, Intel Xeon).", "r²SCAN response to a field in VASP, 3 runs (100 atoms): 1,983 to 5,056 s each on 16 vCPUs (AMD EPYC).", "r²SCAN+rVV10 force constants in VASP, with no result: 465 s on 16 vCPUs (AMD EPYC).", "r²SCAN+rVV10 elastic constants in VASP, 6 runs (100 atoms): 833 to 1,769 s each on 16 vCPUs (AMD EPYC, Intel Xeon).", "HSE06 levels in VASP, 4 runs (100 atoms): 216 to 298 s each on 16 vCPUs (AMD EPYC).", "r²SCAN optical spectrum in VASP, 4 runs (100 atoms): 545 to 946 s each on 16 vCPUs (AMD EPYC, Intel Xeon).", "r²SCAN+rVV10 force constants in VASP, 2 runs (100 atoms): 498 to 715 s each on 16 vCPUs (AMD EPYC, Intel Xeon).", "r²SCAN response to a field in VASP, with no result: 107 s on 16 vCPUs (AMD EPYC)."]}